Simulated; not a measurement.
{"formula": "C5H13NO", "space_group": "P2_1/c", "property": "electric field gradients and quadrupole couplings", "method": {"name": "r²SCAN+rVV10", "program": "dft", "known_error": "In our tests on 74 crystals, 83 quadrupole couplings of various elements lay typically 10% from the measured ones, and within 25% four times in five, though small ones can be far off."}, "notes": ["The gradients are for atoms at rest. Vzz is the tensor's principal value of largest size. A coupling is the size of eQVzz/h, for the isotope's tabulated quadrupole moment Q (Stone, IAEA, INDC(NDS)-0833, 2021). A site's number counts its element's sites in the structure's order.", "Our tests had no ²H, and no ¹⁴N in a molecule. Where water or a CH₃, NH₃ or NH₄ group turns, a measured coupling is an average, and can be far smaller.", "The remaining notes are on the crystal's structure and ground state.", "In a crystal of molecules, the gap in r²SCAN+rVV10 was typically 35 to 45% narrower than by G₀W₀ in our tests."], "caution": "Some of these results are doubtful; see the notes after them.", "values": {"sites": {"C1": {"Vzz_1e21_V_per_m2": 0.67, "asymmetry": 0.82}, "C2": {"Vzz_1e21_V_per_m2": 0.66, "asymmetry": 0.72}, "C3": {"Vzz_1e21_V_per_m2": 0.32, "asymmetry": 0.83}, "C4": {"Vzz_1e21_V_per_m2": -0.4, "asymmetry": 0.93}, "C5": {"Vzz_1e21_V_per_m2": 1.92, "asymmetry": 0.4}, "H1": {"Vzz_1e21_V_per_m2": 2.79, "asymmetry": 0.02, "isotope": "2H", "quadrupole_coupling_size_MHz": 0.193, "highest_NQR_line_MHz": 0.145}, "H2": {"Vzz_1e21_V_per_m2": 2.78, "asymmetry": 0.01, "isotope": "2H", "quadrupole_coupling_size_MHz": 0.192, "highest_NQR_line_MHz": 0.145}, "H3": {"Vzz_1e21_V_per_m2": 2.77, "asymmetry": 0.02, "isotope": "2H", "quadrupole_coupling_size_MHz": 0.191, "highest_NQR_line_MHz": 0.144}, "H4": {"Vzz_1e21_V_per_m2": 2.82, "asymmetry": 0.0, "isotope": "2H", "quadrupole_coupling_size_MHz": 0.195, "highest_NQR_line_MHz": 0.146}, "H5": {"Vzz_1e21_V_per_m2": 2.8, "asymmetry": 0.0, "isotope": "2H", "quadrupole_coupling_size_MHz": 0.193, "highest_NQR_line_MHz": 0.145}, "H6": {"Vzz_1e21_V_per_m2": 2.71, "asymmetry": 0.01, "isotope": "2H", "quadrupole_coupling_size_MHz": 0.187, "highest_NQR_line_MHz": 0.141}, "H7": {"Vzz_1e21_V_per_m2": 2.71, "asymmetry": 0.05, "isotope": "2H", "quadrupole_coupling_size_MHz": 0.187, "highest_NQR_line_MHz": 0.143}, "H8": {"Vzz_1e21_V_per_m2": 2.79, "asymmetry": 0.01, "isotope": "2H", "quadrupole_coupling_size_MHz": 0.193, "highest_NQR_line_MHz": 0.145}, "H9": {"Vzz_1e21_V_per_m2": 2.69, "asymmetry": 0.02, "isotope": "2H", "quadrupole_coupling_size_MHz": 0.186, "highest_NQR_line_MHz": 0.14}, "H10": {"Vzz_1e21_V_per_m2": 3.39, "asymmetry": 0.14, "isotope": "2H", "quadrupole_coupling_size_MHz": 0.235, "highest_NQR_line_MHz": 0.184}, "H11": {"Vzz_1e21_V_per_m2": 3.36, "asymmetry": 0.14, "isotope": "2H", "quadrupole_coupling_size_MHz": 0.232, "highest_NQR_line_MHz": 0.182}, "H12": {"Vzz_1e21_V_per_m2": 2.52, "asymmetry": 0.13, "isotope": "2H", "quadrupole_coupling_size_MHz": 0.174, "highest_NQR_line_MHz": 0.136}, "H13": {"Vzz_1e21_V_per_m2": 3.16, "asymmetry": 0.11, "isotope": "2H", "quadrupole_coupling_size_MHz": 0.218, "highest_NQR_line_MHz": 0.17}, "O": {"Vzz_1e21_V_per_m2": -11.1, "asymmetry": 0.93, "isotope": "17O", "quadrupole_coupling_size_MHz": 6.88, "highest_NQR_line_MHz": 1.84}, "N": {"Vzz_1e21_V_per_m2": -8.28, "asymmetry": 0.28, "Vzz_axis": "at 68° to the line to its nearest atom, an H", "isotope": "14N", "quadrupole_coupling_size_MHz": 4.09, "highest_NQR_line_MHz": 3.36}}}, "structure": {"cell": {"a": 12.537, "b": 4.41, "c": 10.895, "beta": 100.79}, "sites": [["C", "4e", 0.0974, 0.1138, 0.4108], ["C", "4e", 0.1384, 0.1296, 0.2847], ["C", "4e", 0.1939, 0.5023, 0.0076], ["C", "4e", 0.2579, 0.0317, 0.3142], ["C", "4e", 0.266, 0.6682, 0.9302], ["H", "4e", 0.029, 0.5425, 0.9029], ["H", "4e", 0.0684, 0.1666, 0.9377], ["H", "4e", 0.0913, 0.5255, 0.7171], ["H", "4e", 0.1284, 0.1449, 0.7429], ["H", "4e", 0.1693, 0.6479, 0.0785], ["H", "4e", 0.2405, 0.1863, 0.5567], ["H", "4e", 0.2291, 0.6122, 0.4015], ["H", "4e", 0.2847, 0.5859, 0.7371], ["H", "4e", 0.312, 0.2274, 0.3375], ["H", "4e", 0.3845, 0.6047, 0.5546], ["H", "4e", 0.4078, 0.5349, 0.0409], ["H", "4e", 0.4613, 0.7139, 0.3828], ["H", "4e", 0.495, 0.1319, 0.7304], ["O", "4e", 0.4854, 0.1896, 0.1749], ["N", "4e", 0.3783, 0.723, 0.9914]], "relaxed_in": "r²SCAN+rVV10", "starting_structure": "a measured one from the Crystallography Open Database"}, "ground_state": {"method": "r²SCAN+rVV10", "program": "dft", "energy_above_hull_meV_per_atom": 62, "magnetic_order": "none"}, "notes_on_the_results": {"notes": ["By Löwdin's projections, N's p orbital along the axis of Vzz holds 1.70 electrons, and the two across it 1.26 each on average. These counts move charge from anions to cations, so they compare only between sites with like neighbours, and to about 0.03 electron. In our tests such counts followed large changes of a gradient, but not always those of about 10%.", "Where the asymmetry is near 1, Vzz's sign and axis say little.", "The remaining notes are on the crystal's structure and ground state.", "Its volume ends 10% smaller and its cell's b ends 6% shorter than in the measured structure from which it began. The calculation leaves out thermal and zero-point expansion.", "Learned potentials relaxed some other structures of this formula and put them higher, and DFT didn't calculate them, so one may still be lower."]}, "run_times": {"this_property": ["r²SCAN+rVV10 single point with electric field gradients (80 atoms, 72 k-points): 24 s on 16 vCPUs (Intel Xeon).", "r²SCAN+rVV10 single point (80 atoms, 72 k-points): 26 s on 16 vCPUs (Intel Xeon).", "Together these used 13 vCPU-minutes."]}}